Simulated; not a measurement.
{"formula": "ScInS2", "space_group": "R-3m", "property": "point defect", "of": {"defect": "In on Sc's site"}, "method": {"name": "r²SCAN supercell at one k-point, searched from several starting structures in PBEsol, corrected for its size, and set against HSE06's band edges", "program": "VASP 6.6.1, with our DFT code for the band edges and the permittivity, and pydefect 0.10.1 for the correction"}, "notes": ["Charges from +2 to −2 were calculated, in a supercell of 48 atoms whose images lie 10.8 Å apart. There, at one mean-value k-point, away from Γ, VASP relaxed 16 defect structures with PBEsol, and then, with r²SCAN, the best at each charge that the defect held. A relaxation stops, often at its first step in the second functional, once it is predicted to gain under 4 meV more in the first or 8 meV in the second, and that gain is counted. One that runs out of steps may have up to 50 meV left. The size correction (after Kumagai and Oba) uses a static permittivity of 44 to 119 by axis.", "An electron that might trap itself beside it wasn't sought. Only the nearest neighbours are listed, so longer bonds may be left out."], "caution": "Some of these results are doubtful; see the notes after them.", "structure": {"cell": {"a": 3.753, "c": 22.289}, "sites": [["Sc", "3a", 0, 0, 0], ["In", "3b", 0, 0, 0.5], ["S", "6c", 0, 0, 0.2691]], "relaxed_in": "r²SCAN", "starting_structure": "a calculated one from the Alexandria database"}, "values": {"host_band_gap_eV": 0.83, "stable_charges": null, "transition_levels": null, "formation_energy_with_fermi_level_at_valence_band_top_eV": {"0": 0.5}, "formation_energy_with_fermi_level_in_mid_gap_eV": 0.5, "growth_for_these_energies": {"favours_the_defect": "most", "chemical_potentials_from_elements_at_0_K_eV": {"In": 0.0, "Sc": -3.37}, "in_equilibrium_with": ["the phases into which the crystal would decompose, in its place", "elemental In", "solid Sc₂S₃ from the Materials Project", "solid InS (structure by analogy)"]}}, "ground_state": {"method": "r²SCAN", "program": "our DFT code", "energy_above_hull_meV_per_atom": 49, "magnetic_order": "none"}, "notes_on_the_results": {"notes": ["Aligned by the mean electrostatic potential, HSE06's valence-band top lies 0.18 eV below r²SCAN's, and its conduction-band bottom 0.04 eV above r²SCAN's, whose gap is 0.62 eV with the supercell's settings. Unless it is said below, a deep level stays put while those edges move, so its depth changes by that edge's shift.", "The defect is neutral at every Fermi level, with no level in the gap.", "At a charge of 0, it has 6 S at 2.63 Å, where Sc had 6 S at 2.60 Å.", "These energies put the crystal 49 meV per atom above its competing phases of other formulas, so it is taken as level with them, which narrows the chemical potentials' range or fixes them.", "These further numbers aren't settled. A state at a charge of −2 isn't counted, since a carrier is too loosely held for this method to be trusted on its energy. If it is counted, then by r²SCAN's own states, at 0, −1 and −2, (0/−2) lies 0.09 eV below the conduction-band bottom. A carrier in a wide orbital is counted from its band edge there, and moves with it from r²SCAN to HSE06. The energy of so spread an electron depends on the cell. At its one k-point, the perfect crystal's lowest empty level lies 0.18 eV above the conduction-band bottom.", "A separate search, for the crystal's doping limits, found this defect lower, with a formation energy at the valence-band top of 1.98 eV at a charge of −2. So which charges are stable isn't settled, nor is any level or energy that this undercuts.", "These numbers aren't settled, and are only for information. The charges that came out stable are 0.", "The remaining notes are on the crystal's structure and ground state.", "Another structure of this formula, one built by analogy with a form of TlScS₂, in space group P6_3/mmc, lies 7 meV per atom below the crystal.", "At its size, the gap in r²SCAN is typically 20 to 40% too narrow, by our tests, and can be under half the real one."], "on_the_method": {"known_error": "This sort of defect wasn't checked systematically, but donors' levels deeper than 0.1 eV were 0.4 eV from measured ones on average, and anion vacancies' 0.6 eV; formation energies were 0.5 eV off for Schottky and Frenkel pairs, nearly all in halides, and a like calculation of neutral oxygen vacancies was 0.8 eV off."}}, "run_times": {"this_property": ["Our DFT code, r²SCAN single point, 2 runs (4 atoms): 4 s (100 k-points) and 4 s (400 k-points) on 4 vCPUs (Intel Xeon).", "Our DFT code, HSE06 single point with band energies (4 atoms, 196 k-points, bands at 2 k-points): 23 s on 16 vCPUs (Intel Xeon).", "Our DFT code, r²SCAN single point with band energies (4 atoms, 256 k-points, bands at 4 k-points): 4 s on 4 vCPUs (Intel Xeon).", "Our DFT code, r²SCAN DFPT Γ-point phonons, permittivity and Born charges with their ground state (4 atoms, 196 k-points, further k-points of its own for the field's response): 45 s on 4 vCPUs (Intel Xeon).", "Our DFT code, r²SCAN DFPT Γ-point phonons with their ground state (4 atoms, 722 k-points): 26 s on 16 vCPUs (Intel Xeon).", "pydefect, finite-size charge corrections, 15 runs: 2 to 3 s each on 4 vCPUs, summing to 35 s.", "Its runs, timed or not, include those on the perfect crystal, and any on an element, but not those behind its hull of competing phases."]}}